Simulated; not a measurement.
{"series": "Mn on Sb's site in different crystals", "what_changes": "the host, in order of its band gap", "about": "These values are gathered from the members' own records, and the series may have further members that aren't given here. A pair of members is compared in the methods that have both. The methods disagree on it if two put it in opposite orders, each by more than any stated margin, and it's otherwise too close to tell if one is within that margin. Signs are counted likewise. A percentage is null where the mean size is within the margin. Agreement between methods doesn't show that they're right.", "quantities": [{"quantity": "formation energy from the elements at 0 K, with the Fermi level in mid-gap, in eV", "methods_and_checks": ["The guest comes from its element at 0 K, and any atom that it replaces returns to its own, so no compound limits their chemical potentials. The Fermi level is in the middle of HSE06's gap, and each method has its own lowest charge there. The elements have r²SCAN's structures and magnetic orders in each method, but for weak moments and moves worth under 0.05 eV, and any change that r²SCAN found in a larger supercell is added in each. Unless it's noted otherwise, the r²SCAN and rev-vdW-DF2 values are VASP's, shifted by our DFT code's difference from it on single points in r²SCAN. The HSE06 value comes from the same code and supercells as its levels, with no dispersion forces. The rev-vdW-DF2 value comes from single points in VASP on r²SCAN's structures and spins, at each charge within 0.5 eV of the lowest in r²SCAN. HSE06's and rev-vdW-DF2's formation energies haven't been checked against measurements."], "members": [{"member": "Sb2Te3 (R-3m)", "r²SCAN+rVV10": -1.04, "rev-vdW-DF2": -0.16}, {"member": "BiSbTe3 (P2/m)", "r²SCAN+rVV10": -0.82, "rev-vdW-DF2": 0.1}, {"member": "Sb2Se3 (Pnma)", "note": "The charge in mid-gap is −1 in r²SCAN+rVV10, −1 in HSE06, 0 in rev-vdW-DF2. HSE06's value rests on elemental Mn, and a hybrid is poorly suited to a magnetic metal.", "r²SCAN+rVV10": -0.87, "HSE06": -1.67, "rev-vdW-DF2": 0.08}], "agreement": {"margin": 0.1, "all methods": {"on_each_member's_sign": {"agree": 1, "disagree": 0, "too_close_to_tell": 2}, "on_each_pair's_order": {"agree": 2, "disagree": 0, "too_close_to_tell": 1}}, "rev-vdW-DF2 against r²SCAN+rVV10": {"on_each_member's_sign": {"agree": 1, "disagree": 0, "too_close_to_tell": 2}, "on_each_pair's_order": {"agree": 2, "disagree": 0, "too_close_to_tell": 1}, "mean_difference": 0.917, "mean_absolute_difference_as_percent_of_the_mean_size": 100.7, "mean_absolute_difference_in_changes_between_members_as_percent_of_their_mean_size": 31.8}}}]}